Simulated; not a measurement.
{"formula": "SrMg2CrN4", "space_group": "Pmn2_1", "property": "lattice thermal conductivity", "of": {"temperature_K": 300}, "method": {"name": "the phonons' Boltzmann equation with three-phonon, four-phonon and isotope scattering, and wave-like tunnelling between branches, on forces from r²SCAN", "program": "The DFT code, phono3py 4.13 and FourPhonon 1.3, with our own scripts for the force constants", "known_error": "In our test of r²SCAN near 300 K on 44 crystals that are bonded in three dimensions, it lay typically 13% above single crystals' measured values and 50% above polycrystals', and one in ten was off by a factor of 2."}, "notes": ["The crystal is taken as perfectly ordered, and any mixing of its elements on one kind of site, as in a solid solution, would usually lower the conductivity, and greatly if their masses differ widely.", "The conductivity is a mean over directions, for the perfect lattice as it is at 0 K, whether or not that survives to this temperature.", "The force constants were fitted to the forces in 86 randomly displaced supercells, with Born charges found by perturbation theory with r²SCAN.", "The strongest bonds set the cubic forces' share, which says little of a loosely held atom.", "The carriers' medians are weighted by the heat that each mode carries, and that of the free path needn't be the product of the other two. These medians follow whichever modes still carry the heat, so more scattering can raise them.", "Branches are counted from the lowest at each wavevector.", "The phonons' mesh has 441 wavevectors, and a listed mode's share of the heat is that of all its equivalent wavevectors together. The modes nearest Γ also stand for the longer waves that the mesh misses, so their shares, and those of the lowest frequencies, depend on the mesh.", "Tunnelling between branches is in the conductivity, and is left out of the shares of the heat and of the medians.", "An element's sites are numbered in the order in which the structure lists them.", "Wavevectors q are in the reciprocal axes of the conventional cell.", "The remaining notes are on the crystal's structure and ground state.", "The gap in r²SCAN is typically 20 to 30% too narrow, by our tests."], "caution": "Some of these results are doubtful; see the notes after them.", "values": {"conductivity_W_per_m_K": 7.0, "conductivity_by_axis_W_per_m_K": {"a": 9.1, "b": 4.9, "c": 7.0}, "isotopically_pure_conductivity_W_per_m_K": 7.1, "conductivity_in_100_nm_grains_W_per_m_K": 4.2, "conductivity_by_axis_within_one_100_nm_grain_W_per_m_K": {"a": 5.3, "b": 2.9, "c": 4.3}, "frequency_below_which_heat_is_carried_in_100_nm_grains_cm-1": {"50%": 76, "90%": 260}, "percent_of_heat_by_the_lowest_three_branches_in_100_nm_grains": 61, "lattice_thermal_diffusivity_mm2_per_s": 3.2, "isochoric_heat_capacity_MJ_per_m3_K": 2.21, "heat_carriers": {"median_free_path_nm": 65, "median_speed_km_per_s": 3.3, "median_lifetime_ps": 18, "percent_of_heat_capacity_that_carries_half_the_heat": 0.53}, "frequency_below_which_heat_is_carried_cm-1": {"50%": 57, "90%": 216}, "percent_of_heat_by_frequency_cm-1": {"0 to 50": 40, "50 to 100": 37, "100 to 150": 5, "150 to 200": 5, "200 to 250": 5, "250 to 300": 3, "over 300": 4}, "percent_of_heat_by_branch": {"1": 25, "2": 29, "3": 22, "4": 3, "5": 3, "6": 1, "7 to 48": 17}, "modes_that_carry_the_most_heat": [{"branch": 2, "at": "q = (1/7, 0, 0)", "equivalent_wavevectors": 2, "frequency_cm-1": 29, "speed_km_per_s": 4.3, "lifetime_ps": 170, "percent_of_heat": 6.5}, {"branch": 2, "at": "q = (0, 0, 1/9)", "equivalent_wavevectors": 2, "frequency_cm-1": 27, "speed_km_per_s": 3.8, "lifetime_ps": 120, "percent_of_heat": 3.9}, {"branch": 3, "at": "q = (0, 0, 1/9)", "equivalent_wavevectors": 2, "frequency_cm-1": 54, "speed_km_per_s": 7.5, "lifetime_ps": 27, "percent_of_heat": 3.3}, {"branch": 3, "at": "q = (1/7, 0, 1/9)", "equivalent_wavevectors": 4, "frequency_cm-1": 70, "speed_km_per_s": 6.9, "lifetime_ps": 18, "percent_of_heat": 3.1}, {"branch": 1, "at": "q = (1/7, 0, 0)", "equivalent_wavevectors": 2, "frequency_cm-1": 26, "speed_km_per_s": 4.0, "lifetime_ps": 96, "percent_of_heat": 3.0}, {"branch": 3, "at": "q = (1/7, 0, 0)", "equivalent_wavevectors": 2, "frequency_cm-1": 44, "speed_km_per_s": 6.3, "lifetime_ps": 33, "percent_of_heat": 2.6}, {"branch": 2, "at": "q = (1/7, 1/7, 0)", "equivalent_wavevectors": 4, "frequency_cm-1": 39, "speed_km_per_s": 3.5, "lifetime_ps": 43, "percent_of_heat": 2.4}, {"branch": 1, "at": "q = (1/7, 1/7, 1/9)", "equivalent_wavevectors": 8, "frequency_cm-1": 33, "speed_km_per_s": 3.3, "lifetime_ps": 27, "percent_of_heat": 2.1}], "heat_capacity_weighted_anharmonic_linewidth_percent_of_frequency": 1.5, "cubic_forces_at_classical_thermal_displacements_percent_of_harmonic": 15, "four_phonon_percent_of_heat_carrying_phonons_scattering": 4, "tunnelling_percent_of_conductivity": 4}, "structure": {"cell": {"a": 7.235, "b": 5.597, "c": 5.391}, "sites": [["Sr", "2a", 0, 0.1592, 0], ["Mg", "4b", 0.2433, 0.333, 0.4862], ["Cr", "2a", 0, 0.8011, 0.4772], ["N", "2a", 0, 0.1175, 0.512], ["N", "2a", 0, 0.739, 0.1604], ["N", "4b", 0.1924, 0.6755, 0.6116]], "relaxed_in": "r²SCAN", "starting_structure": "a calculated one from the Alexandria database"}, "ground_state": {"method": "r²SCAN", "program": "dft", "energy_above_hull_meV_per_atom": 43, "magnetic_order": "none"}, "notes_on_the_results": {"notes": ["The conductivity would be 4% higher without four-phonon scattering, and 1% lower in the relaxation-time approximation.", "Our own correction for the longest sound waves, which phono3py's mesh samples poorly, gives 17% of the conductivity.", "The grains' walls are taken to scatter every phonon. The conductivity in grains includes 0.28 W/(m K) of tunnelling, which was calculated again with the walls' scattering added to the modes' widths. The values by axis within one grain include tunnelling.", "Tunnelling isn't calculated again for the mean values without four-phonon scattering and with one isotope of each element, but is held at 0.28 W/(m K).", "By the fitted force constants, the lowest optical mode at Γ is 91 cm⁻¹, moving the atoms mostly along a, with 72% of its kinetic energy on Sr and 19% on N (19% on N3); and the lowest mode of the waves that double the cell, at q = (0, 1/2, 0), is 11 cm⁻¹, with 55% of its kinetic energy on Sr, 25% on N (17% on N3) and 19% on Mg. Under 40 cm⁻¹ the fit can be off by tens of cm⁻¹, and can hide a weak instability. A mode can be low because its atoms are heavy, so these shares needn't show which atom is held most loosely.", "In its harmonic spectrum, by frozen waves, a mode at Γ or on the zone's boundary is too soft, beside the calculation's noise, to be sure of its frequency or that it's real."]}, "run_times": {"this_property": ["Drawing of randomly displaced supercells: 2 s on 4 vCPUs (AMD EPYC).", "r²SCAN single point, 90 runs: from 8 s (48 atoms, 12 k-points) to 33 s (80 atoms, 12 k-points) on 16 vCPUs, summing to 21 min.", "r²SCAN DFPT permittivity and Born charges with their ground state (16 atoms, 72 k-points, further k-points of its own for the field's response): 22 s on 16 vCPUs (AMD EPYC).", "phono3py and FourPhonon, phonon Boltzmann transport with three-phonon scattering and randomly sampled four-phonon processes, after a fit of force constants to given forces (16 atoms, 441 three-phonon q-points): 2.8 min on 16 vCPUs (Intel Xeon).", "Together these used 6.4 vCPU-hours."]}}